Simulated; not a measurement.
{"formula": "ScRu5Ga6", "space_group": "Immm", "property": "orbital make-up of the electronic states", "method": {"name": "r²SCAN, with Löwdin's projections of the states", "program": "our DFT code", "known_error": "In our tests on 61 crystals, our DFT code and VASP agreed within 0.05 eV on a centre and 1 point on a share nine times in ten, but another choice of orbitals often changes a share by 10 to 60% of itself, and typically moves a centre by 0.1 eV, or by 0.3 for an early metal's d and 0.7 for a metal's p."}, "notes": ["Our DFT code projects the states on free atoms' orbitals, made orthogonal by Löwdin's method, and our own script averages over energy, so counts and shares are approximate.", "A shell's centre is the mean energy of the middle 80% of its filled states, over all its element's atoms, and its marks are the means around their 10% and 90% points. Its count includes its share of the bonds, so a formally empty shell has one too.", "Energies are from the Fermi level, and states are counted down to −12 eV, or −17 for Sc 3d, Ga 4s and Ga 4p. A shell may have gaps between its marks, so its centre is a mean and needn't be a level. Weight in a distant band can pull a mark far out, and the centre too.", "Densities of states are of both spins, and are converged to about 5%, except beside narrow peaks and in dips. Those at the Fermi level are averaged over about 0.1 eV, so beside a steep edge they take in its tail.", "The rest of the states lies in shells that aren't named, such as most elements' outer s, or in no orbital, as between the atoms. Most metals' empty p shells aren't projected on, so their neighbours' counts and shares take in part of that weight.", "The d shell of Sc is wide enough to take in part of the neighbours' states, so its weight in the filled states and at the Fermi level can be too high."], "structure": {"cell": {"a": 4.294, "b": 6.149, "c": 12.845}, "sites": [["Sc", "2a", 0, 0, 0], ["Ru", "2d", 0.5, 0, 0.5], ["Ru", "4i", 0, 0, 0.3315], ["Ru", "4j", 0.5, 0, 0.1507], ["Ga", "4h", 0, 0.2196, 0.5], ["Ga", "8l", 0, 0.2664, 0.1773]], "relaxed_in": "r²SCAN", "starting_structure": "a calculated one from the Alexandria database"}, "values": {"filled_shells": {"Sc 3d": {"electrons_per_atom": 1.9, "centre_eV": -2.56, "lower_mark_eV": -6.6, "upper_mark_eV": -0.4}, "Ru 4d": {"electrons_per_atom": 7.5, "centre_eV": -2.27, "lower_mark_eV": -5.1, "upper_mark_eV": -0.7}, "Ga 4s": {"electrons_per_atom": 1.0, "centre_eV": -7.61, "lower_mark_eV": -9.8, "upper_mark_eV": -4.7}, "Ga 4p": {"electrons_per_atom": 2.0, "centre_eV": -4.04, "lower_mark_eV": -8.1, "upper_mark_eV": -1.3}}, "states_at_the_fermi_level_per_eV_per_atom": 0.43, "mean_states_per_eV_per_atom_in_ranges_from_the_fermi_level": {"−1.5 to 0 eV": 0.85, "−0.3 to 0 eV": 0.38, "0 to 0.3 eV": 0.42, "0 to 1.5 eV": 0.45}, "shares_at_the_fermi_level_percent": {"Ru 4d": 60, "Ga 4p": 17, "Sc 3d": 15, "Ga 4s": 3, "the rest": 5}, "states_at_the_fermi_level_per_eV_per_atom_of_its_element": {"Sc 3d": 0.76, "Ru 4d": 0.61, "Ga 4s": 0.03, "Ga 4p": 0.14}}, "ground_state": {"method": "r²SCAN", "program": "our DFT code", "energy_above_hull_meV_per_atom": 48, "magnetic_order": "none"}, "notes_on_the_results": {"notes": ["Within 1.5 eV of the Fermi level the density of states, per eV and atom and averaged over about 0.1 eV, is highest (1.26) at −0.90 eV. It stays above half of that from −2.18 to −0.53 eV, which reaches beyond those 1.5 eV. Within 1.5 eV of the Fermi level it is lowest (0.29) at +0.85 eV."]}, "run_times": {"this_property": ["Our DFT code, r²SCAN single point with density of states (12 atoms, 9×9×9 k-mesh, 16×16×16 k-mesh for the density of states): 53 s on 16 vCPUs (AMD EPYC)."]}}